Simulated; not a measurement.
{"formula": "Rb2CdNp3O12", "space_group": "P-1", "property": "relaxed structure and formation energy", "method": {"name": "r²SCAN+U (U = 1 eV on Np)", "program": "dft", "known_error": "On 18 oxides and halides of Np and Pu in our tests, each left out of the fit of its elements' energies, it missed measured formation enthalpies by 0.04 eV per atom on average, but, partly against estimated enthalpies, it put some halides 0.05 to 0.27 too low."}, "notes": ["A learned potential took the relaxation's first steps, and DFT finished it. No distortion of lower symmetry was looked for, except any that an order of spins or orbitals brings, so the crystal may be unstable against one.", "The values with spin–orbit coupling rest on a further run, with no atom moved and the spins started along c. All the others leave it out.", "The hull is built from a list of measured and predicted phases of these elements, in the same method. Most of those were relaxed by a learned potential and then loosely by DFT, which in a few left the potential's cell as it was.", "The energies of the metals with a U, and of O₂, F₂ and Cl₂, each have a shift that is fitted to measured formation enthalpies.", "A label such as Np1 counts that element's sites, in the structure's order.", "The formation energy is relative to bcc Rb, hcp Cd, Np's fitted energy and O₂'s fitted energy.", "Our list of phases has no other structure of this formula, so none was compared.", "The moments on neptunium are the spins alone, without the orbital moment, which opposes the spin and is usually as large or larger. The real moments on neptunium, and their order, may be quite different, or they may vanish.", "Neptunium has no stable isotope, so this crystal is radioactive.", "The formation energy isn't corrected for spin–orbit coupling.", "In our tests on NpO₂ and PuO₂, the gap in r²SCAN+U was 0.9 to 1.4 eV too narrow (against the measured gaps in McCleskey et al., J. Appl. Phys. 113, 013515, 2013).", "With spin–orbit coupling a gap in r²SCAN+U is usually too narrow, so it needn't be nearer the real one than the gap without.", "r²SCAN+U can choose the wrong magnetic order, or give one to a crystal that really has none.", "With a U, an order of the f orbitals can distort a crystal far more than it really does."], "caution": "Some of these results are doubtful; see the notes after them.", "values": {"formation_energy_eV_per_atom": -2.447, "energy_above_hull_meV_per_atom": 71, "band_gap_eV": 1.52, "gap_is_direct": true, "least_direct_gap_eV": 1.52, "density_g_per_cm3": 5.87, "volume_Å3_per_atom": 18.65, "magnetic_order": "ferromagnetic", "kind_of_order_is_decided_in_this_method": false, "net_moment_μB_per_formula_unit": 1.0, "band_gap_with_spin_orbit_eV": 1.08, "dimensions_of_bonding": 3, "is_polar": false, "nearest_neighbours_Å": {"Np–O": 1.86, "Cd–O": 2.22, "Rb–O": 3.01}, "neighbours": {"Rb": "8 O at 3.01 to 3.68 Å [3 more O at 3.86 to 3.97 Å]", "Cd": "6 O (2 at 2.22, 2 at 2.29 and 2 at 2.30 Å) [CdO₆ octahedron, angles 83 to 97°]", "Np1": "6 O (2 at 1.86, 2 at 1.96 and 2 at 2.24 Å) [NpO₆ octahedron, uneven bonds, angles 87 to 93°]", "Np2": "6 O (2 at 1.87, 2 at 1.99 and 2 at 2.18 Å) [NpO₆ octahedron, uneven bonds]", "Np3": "6 O (2 at 1.89, 2 at 2.05 and 2 at 2.29 Å) [NpO₆ octahedron, uneven bonds]", "O1 and O4": "2 Np (1 at 1.96 to 1.99 and 1 at 2.24 to 2.29 Å) (141 to 143° apart) and 1 Rb at 3.25 to 3.34 Å", "O2 and O3": "1 Np at 1.86 to 1.87 Å, 1 Cd at 2.29 to 2.30 Å and 2 Rb at 3.40 to 3.68 Å", "O5": "2 Np at 2.05 and 2.18 Å (142° apart) and 1 Rb at 3.12 Å", "O6": "1 Np at 1.89 Å, 1 Cd at 2.22 Å and 1 Rb at 3.01 Å"}, "shortest_distances_of_other_pairs_Å": {"Cd–Np": 3.76, "Np–Np": 4.0}, "lowest_mixture_of_other_formulas": [{"formula": "Rb2Np2O7", "space_group": "Imma", "share_of_atoms": 0.611, "formation_energy_eV_per_atom": -2.801, "structure_is_by_analogy": true}, {"formula": "CdNpO4", "space_group": "Cmmm", "share_of_atoms": 0.333, "formation_energy_eV_per_atom": -2.417, "structure_is_by_analogy": true}, {"formula": "O2", "share_of_atoms": 0.056}], "energy_above_that_mixture_meV_per_atom": 71}, "structure": {"cell": {"a": 7.516, "b": 7.642, "c": 7.681, "alpha": 63.2, "beta": 63.54, "gamma": 63.62}, "sites": [["Rb", "2i", 0.4581, 0.3559, 0.3285], ["Cd", "1a", 0, 0, 0], ["Np", "1b", 0, 0, 0.5], ["Np", "1c", 0, 0.5, 0], ["Np", "1d", 0.5, 0, 0], ["O", "2i", 0.0696, 0.6748, 0.7079], ["O", "2i", 0.0768, 0.0688, 0.6542], ["O", "2i", 0.0862, 0.6545, 0.0617], ["O", "2i", 0.2929, 0.9249, 0.3336], ["O", "2i", 0.322, 0.303, 0.9294], ["O", "2i", 0.341, 0.9295, 0.9229]], "relaxed_in": "r²SCAN+U (U = 1 eV on Np)", "before_relaxation": {"source": "a calculated one from the Alexandria database", "space_group": "R-3m", "cell": {"a": 8.004, "c": 18.378}, "sites": [["Rb", "6c", 0, 0, 0.3765], ["Cd", "3a", 0, 0, 0], ["Np", "9d", 0.5, 0, 0.5], ["O", "18h", 0.1278, 0.8722, 0.1815], ["O", "18h", 0.1424, 0.8576, 0.935]]}}, "notes_on_the_results": {"notes": ["The crystal's relaxation moved far from the starting structure.", "The crystal's relaxation began in space group R-3m with 18 atoms in the primitive cell, and didn't keep that symmetry.", "Through its 6 O, Cd shares corners with 6 Np. Through its 6 O, each Np shares corners with 2 Cd and 4 Np (Np–O–Np 141 to 143°). That count leaves out Rb.", "The magnetic order is undecided, since the lowest states are too close to rank with confidence. The spins lie 7.5 Å or more apart and hardly couple, so they would be paramagnetic at all but the lowest temperatures.", "Occupations of the f shells' natural orbitals, out of 1 for each spin, with U = 1 eV on Np: Np2, 0.53, 0.39, 0.26, 0.23, 0.22, 0.19, 0.00 in both spins; Np1, 0.54, 0.42, 0.25, 0.22, 0.21, 0.19, 0.00 in both spins; Np3, majority 1.00, 0.52, 0.35, 0.21, 0.16, 0.15, 0.10 and minority 0.44, 0.26, 0.18, 0.14, 0.13, 0.10, 0.00. These 5f orbitals are found without spin–orbit coupling, which would mix them, so the real states are combinations of them.", "The electrons with a U may settle in several states, and this is the lowest that a search found in this cell. The orbitals with a U have less symmetry than the starting structure, and the atoms were free to follow.", "The band gap is direct, at Γ. Both edges of the gap belong to the minority spin."]}, "run_times": {"relaxation_and_ground_state": ["The learned potential PET-OMat, first guess at the structure, which DFT may not use (18 atoms): 13 s on 4 vCPUs (AMD EPYC).", "r²SCAN+U single point, 8 runs (18 atoms, 3×3×3 k-mesh): from 43 s (light settings) to 1.8 min (spin-polarised) on 4 vCPUs, summing to 10 min.", "r²SCAN+U single point, 19 runs (spin-polarised): from 17 s (18 atoms, 3×3×3 k-mesh, light settings) to 76 s (36 atoms, 18 k-points, light settings) on 16 vCPUs (Intel Xeon), summing to 14 min.", "r²SCAN+U search for the lowest filling of the orbitals, 3 runs (18 atoms, spin-polarised, light settings): from 48 s (12 k-points) to 11 min (2×2×2 k-mesh) on 4 vCPUs, summing to 18 min.", "r²SCAN+U relaxation, 6 runs (spin-polarised): from 2.9 min (18 atoms, 5×5×5 k-mesh, 2 steps) to 6.5 min (36 atoms, 72 k-points, 2 steps) on 16 vCPUs (Intel Xeon), summing to 26 min.", "r²SCAN+U single point with band energies, 3 runs (18 atoms, spin-polarised): from 49 s (3×3×3 k-mesh, bands at 15 k-points) to 2.5 min (144 k-points, bands at 124 k-points) on 16 vCPUs (Intel Xeon), summing to 5.4 min.", "r²SCAN+U+SOC single point with band energies, 2 runs (18 atoms, 3×3×3 k-mesh): 3.2 min (bands at 15 k-points) and 22 min (with a search for the band edges over many further k-points) on 16 vCPUs (Intel Xeon).", "Together these used 21 vCPU-hours."]}}